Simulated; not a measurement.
{"material": "amorphous SiO₂/largely crystalline HfO₂ with an oxide layer of 75% Sr and 25% Eu", "family": "dipole layers between amorphous silica and largely crystalline hafnia", "design": {"dopant": "Eu", "codopant": "Sr", "share": 75}, "added_cations_1e14_per_cm2": {"Eu": 1.81, "Sr": 5.44}, "method": "Learned potentials made this structure. NEP89 quenched the two films, and PET-MAD relaxed them, and then, with every mass set to 25 u, melted the middle of the stack at 5000 K, held it at 3200 K for 4.5 ps, cooled it to 1400 K in 9 ps and then to 100 K, and relaxed it. r²SCAN in VASP at 420 eV (PAW, Γ point, dipole correction) then relaxed it for up to 12 steps, towards 0.12 eV/Å. Atoms tagged 0 stayed where the potentials put them, and those tagged 2 moved as one body. A threshold shift is the vacuum step of a blank, which is the same stack with a layer of HfO₂, less this stack's. The learned potential is poor for open 4f shells, so it melted Y in place of Eu, and only the DFT relaxation tells the two apart. There Eu is trivalent, with its 4f electrons held in the core, so their levels are left out of the gap. Our DFT code has no PAW file of Eu, Gd or Yb with 4f in the core, so VASP calculated these cells. The undoped ones are our DFT code's.", "check_against_measurements": "This method missed its check: for six elements, differences between mean shifts were 0.32 V off, where 0.25 was allowed and predicting no change gives 0.44. That supports a large change's direction, and not its size. The other quantities are unchecked. No measured shift was compared for Eu. Measured with Sr alone, in other stacks: the most negative of five caps of unknown dose (Kirsch et al., Applied Physics Letters, 2008), whose shifts were 0.25 to 0.6 V in size (Sivasubramani et al., VLSI Symposium 2007).", "limits": "There is no silicon channel, gate metal or fixed charge, and the layer was put at the interface by hand. The potentials have no explicit long-range electrostatics. PET-MAD's energies favour large dipoles more than r²SCAN's do, so it probably exaggerates differences between layers. The slab's free faces can set its gap. The melt's height is fixed by an assumed volume for each oxide, which the added thickness mostly repeats.", "note": "This is one small glass. Its step scatters from glass to glass by 0.6 to 1.2 V, depending on the layer, so only the mean of many is a prediction. A state's shares are of its weight inside VASP's PAW spheres, and another division would give other shares.", "zero_of_the_shifts": "The blank only adds HfO₂ to HfO₂, which should shift nothing, yet its vacuum step lies 0.26 ± 0.05 V from that of the stack with no layer, for an unknown cause. So the zero of these shifts is unsure by about that much, and those from the blank were mostly more negative than the measured ones.", "threshold_shift_of_all_cells_V": {"mean": -1.008, "standard_error": 0.083, "cells": 128, "mean_from_the_stack_with_no_layer": -0.743}, "r2SCAN": {"vacuum_step_hafnia_less_silica_eV": -0.275, "slab_gap_eV": 3.188, "highest_filled_state_shares": {"O": 0.93, "Si": 0.0, "Hf": 0.0, "Sr": 0.07, "Eu": 0.0}, "lowest_empty_state_shares": {"O": 0.35, "Si": 0.13, "Hf": 0.44, "Sr": 0.03, "Eu": 0.04}, "threshold_shift_V": -0.521, "largest_force_left_eV_per_angstrom": 0.058, "dopants": {"Eu": {"effective_coordination_number": 5.19, "oxygen_bond_angstrom": 2.295, "share_of_its_oxygens_on_Si": 0.3, "share_of_its_oxygens_on_Hf": 0.8}, "Sr": {"effective_coordination_number": 4.84, "oxygen_bond_angstrom": 2.521, "share_of_its_oxygens_on_Si": 0.36, "share_of_its_oxygens_on_Hf": 0.59}}, "Si_O_Si_bridges": 44, "oxygens_on_one_Si": 7, "O_O_bonds": 0}, "structure_from_the_learned_potentials": {"cell_angstrom": [10.5, 10.5, 29.0], "elements": "O Si O O Si O O O Si O O O Si Si O O Si O O Si Si Si O O O O O O O Si Si O O Si O Si Si O Si O O O O O O O Si O O Si O Si O Si O Si O O O Si O O O Si O O Si Si O O O O O O Hf O O Hf O Hf O Hf O O Hf O O O O O O Hf O O Hf Hf O O Hf O Hf O O O O O O Hf Hf Hf O Hf O Hf Hf O Hf O O O O Hf O O O Hf Hf O O Hf O O O Hf O O Hf O O O Hf O O O Sr O O O O Sr Sr O O O Sr O Sr Eu Eu O Sr", "tags": "11101001111001111000000001101101110011010000100011111010011010010000101122212222121121212211212111112211211111222112112211221221122212111222122111111111111111111", "positions_angstrom": [[8.72, 7.397, 15.154], [9.877, 10.055, 13.614], [6.014, 6.203, 9.096], [5.727, 4.44, 7.287], [2.952, 8.132, 10.933], [9.86, 3.636, 5.888], [4.069, 10.345, 7.626], [7.61, 7.888, 12.848], [0.736, 1.908, 11.902], [6.775, 3.792, 9.603], [2.886, 7.186, 12.214], [3.89, 1.062, 5.284], [5.192, 7.603, 6.072], [6.112, 0.799, 10.87], [1.027, 5.199, 10.297], [3.273, 5.721, 9.145], [1.636, 6.216, 9.286], [2.062, 2.992, 5.636], [9.553, 6.292, 6.046], [6.739, 4.906, 8.445], [4.602, 10.347, 6.081], [10.162, 10.208, 6.513], [0.714, 2.523, 7.824], [4.682, 3.587, 5.199], [3.867, 2.398, 7.542], [8.284, 10.307, 13.543], [2.345, 1.799, 12.111], [0.279, 1.008, 5.716], [8.88, 2.278, 9.144], [8.837, 8.958, 9.19], [3.622, 2.554, 5.923], [1.773, 7.785, 9.852], [4.786, 1.18, 11.769], [7.026, 9.419, 12.925], [6.201, 0.14, 6.248], [4.479, 6.776, 8.915], [9.0, 7.347, 13.568], [0.463, 1.573, 10.336], [4.22, 1.172, 8.568], [3.124, 1.159, 9.738], [7.399, 4.626, 5.311], [4.439, 8.884, 5.374], [8.222, 4.952, 7.758], [5.248, 6.187, 5.277], [5.672, 1.04, 9.321], [1.017, 6.368, 7.753], [5.783, 4.693, 5.695], [9.318, 7.638, 8.381], [9.591, 5.926, 12.963], [9.515, 4.294, 12.699], [2.902, 9.702, 11.504], [3.278, 0.759, 11.304], [0.104, 0.742, 12.813], [8.778, 4.847, 6.212], [6.594, 9.864, 11.4], [7.301, 9.563, 6.751], [8.658, 9.953, 5.972], [0.436, 3.435, 12.417], [10.201, 8.485, 13.223], [10.303, 7.266, 7.137], [7.25, 1.893, 11.264], [10.142, 0.188, 8.068], [4.367, 7.405, 7.442], [7.989, 2.997, 10.297], [7.586, 9.566, 8.354], [0.325, 8.695, 6.483], [10.347, 1.604, 8.835], [0.586, 2.57, 6.208], [8.696, 4.017, 11.316], [6.732, 8.081, 6.349], [9.244, 9.398, 10.58], [4.337, 7.938, 10.059], [8.73, 9.386, 21.786], [5.231, 6.663, 21.985], [1.731, 8.137, 23.371], [7.008, 5.539, 20.056], [3.472, 1.741, 23.795], [10.477, 0.301, 22.265], [5.224, 4.134, 21.789], [10.477, 5.55, 22.272], [8.6, 7.354, 17.934], [5.233, 8.136, 23.376], [2.788, 3.29, 19.058], [7.25, 3.325, 15.982], [6.978, 0.299, 22.272], [0.223, 8.168, 19.78], [6.976, 1.739, 23.8], [1.728, 8.793, 17.545], [10.481, 9.432, 23.738], [1.728, 6.662, 21.983], [1.119, 2.513, 15.923], [8.783, 4.36, 19.509], [1.727, 1.413, 21.979], [9.291, 4.666, 17.58], [8.725, 2.886, 23.376], [1.749, 9.398, 19.491], [3.31, 0.305, 20.234], [1.717, 0.796, 18.336], [6.236, 2.187, 17.23], [4.842, 1.846, 15.796], [1.725, 2.885, 23.372], [6.984, 9.432, 23.748], [3.651, 8.235, 19.486], [7.716, 2.685, 18.77], [3.48, 6.993, 23.795], [5.284, 4.016, 17.776], [5.166, 1.692, 18.985], [4.635, 3.616, 19.548], [8.861, 1.089, 19.315], [3.587, 7.785, 17.229], [10.477, 1.738, 23.796], [3.478, 5.55, 22.27], [8.73, 6.663, 21.984], [4.847, 10.273, 15.669], [1.52, 2.073, 19.874], [8.727, 1.416, 21.983], [1.254, 0.638, 16.401], [6.578, 8.408, 19.785], [3.483, 9.435, 23.747], [10.482, 6.99, 23.799], [8.763, 9.695, 18.754], [8.696, 8.005, 19.774], [5.236, 9.384, 21.79], [5.228, 1.412, 21.986], [4.632, 9.76, 17.655], [8.732, 8.136, 23.373], [6.978, 5.548, 22.273], [10.153, 5.617, 20.138], [10.191, 2.803, 19.667], [3.478, 0.299, 22.269], [6.968, 4.181, 23.75], [1.734, 9.384, 21.785], [3.883, 5.464, 20.154], [5.225, 2.887, 23.375], [7.048, 0.451, 20.205], [0.187, 0.361, 20.22], [5.206, 10.187, 19.537], [8.719, 4.136, 21.792], [6.982, 6.989, 23.801], [1.725, 4.134, 21.789], [5.266, 6.906, 19.699], [10.47, 4.181, 23.746], [3.474, 4.184, 23.747], [4.265, 8.304, 15.477], [2.22, 8.174, 14.264], [2.48, 6.312, 16.495], [5.843, 9.849, 13.92], [2.792, 0.021, 15.328], [6.812, 0.237, 16.579], [3.301, 3.945, 15.925], [0.514, 6.44, 17.961], [4.259, 4.184, 13.772], [10.339, 10.111, 15.186], [8.873, 3.62, 13.987], [2.864, 4.723, 11.92], [5.252, 6.754, 17.765], [7.192, 5.817, 16.596], [8.562, 9.43, 16.637], [9.429, 3.037, 16.127], [9.535, 1.083, 17.269], [6.117, 2.835, 13.793]]}, "structure_after_r2SCAN": {"cell_angstrom": [10.5, 10.5, 29.0], "elements": "O Si O O Si O O O Si O O O Si Si O O Si O O Si Si Si O O O O O O O Si Si O O Si O Si Si O Si O O O O O O O Si O O Si O Si O Si O Si O O O Si O O O Si O O Si Si O O O O O O Hf O O Hf O Hf O Hf O O Hf O O O O O O Hf O O Hf Hf O O Hf O Hf O O O O O O Hf Hf Hf O Hf O Hf Hf O Hf O O O O Hf O O O Hf Hf O O Hf O O O Hf O O Hf O O O Hf O O O Sr O O O O Sr Sr O O O Sr O Sr Eu Eu O Sr", "tags": "11101001111001111000000001101101110011010000100011111010011010010000101122212222121121212211212111112211211111222112112211221221122212111222122111111111111111111", "positions_angstrom": [[8.58, 7.08, 14.882], [9.77, 9.776, 13.387], [6.024, 6.21, 9.083], [5.727, 4.44, 7.287], [2.911, 8.026, 10.94], [9.86, 3.636, 5.888], [4.069, 10.345, 7.626], [7.555, 7.589, 12.522], [0.707, 1.736, 11.907], [6.764, 3.761, 9.58], [2.845, 7.026, 12.174], [3.89, 1.062, 5.284], [5.192, 7.603, 6.072], [6.104, 0.654, 10.79], [1.038, 5.038, 10.199], [3.291, 5.692, 9.105], [1.643, 6.126, 9.261], [2.062, 2.992, 5.636], [9.553, 6.292, 6.046], [6.739, 4.906, 8.445], [4.602, 10.347, 6.081], [10.162, 10.208, 6.513], [0.714, 2.523, 7.824], [4.682, 3.587, 5.199], [3.867, 2.398, 7.542], [8.167, 10.005, 13.343], [2.313, 1.618, 12.141], [0.279, 1.008, 5.716], [8.841, 2.202, 9.066], [8.839, 8.959, 9.188], [3.622, 2.554, 5.923], [1.738, 7.68, 9.856], [4.788, 0.978, 11.73], [6.934, 9.1, 12.696], [6.201, 0.14, 6.248], [4.479, 6.776, 8.915], [8.918, 7.08, 13.311], [0.462, 1.534, 10.318], [4.22, 1.172, 8.568], [3.133, 1.128, 9.744], [7.399, 4.626, 5.311], [4.439, 8.884, 5.374], [8.222, 4.952, 7.758], [5.248, 6.187, 5.277], [5.68, 1.032, 9.268], [1.017, 6.368, 7.753], [5.783, 4.693, 5.695], [9.318, 7.638, 8.381], [9.611, 5.684, 12.818], [9.47, 4.063, 12.654], [2.822, 9.594, 11.446], [3.253, 0.626, 11.289], [-0.006, 0.541, 12.705], [8.778, 4.847, 6.212], [6.564, 9.676, 11.193], [7.301, 9.563, 6.751], [8.658, 9.953, 5.972], [0.413, 3.244, 12.459], [10.098, 8.22, 12.956], [10.303, 7.266, 7.137], [7.228, 1.754, 11.192], [10.142, 0.188, 8.068], [4.367, 7.405, 7.442], [7.945, 2.881, 10.234], [7.586, 9.566, 8.354], [0.325, 8.695, 6.483], [10.347, 1.604, 8.835], [0.586, 2.57, 6.208], [8.738, 3.831, 11.228], [6.732, 8.081, 6.349], [9.272, 9.429, 10.562], [4.309, 7.907, 10.069], [8.513, 8.753, 21.523], [5.014, 6.03, 21.722], [1.515, 7.505, 23.108], [6.79, 4.915, 19.819], [3.256, 1.109, 23.532], [10.26, -0.332, 22.002], [5.007, 3.501, 21.525], [10.261, 4.917, 22.008], [8.41, 6.789, 17.688], [5.016, 7.504, 23.112], [2.58, 2.668, 18.863], [7.029, 2.808, 15.796], [6.762, -0.334, 22.009], [0.019, 7.605, 19.494], [6.76, 1.106, 23.537], [1.568, 8.252, 17.272], [10.264, 8.8, 23.475], [1.512, 6.03, 21.72], [0.987, 2.008, 15.771], [8.565, 3.764, 19.283], [1.51, 0.781, 21.716], [9.088, 4.151, 17.385], [8.508, 2.253, 23.113], [1.559, 8.812, 19.228], [3.124, -0.331, 19.99], [1.554, 0.219, 18.144], [6.005, 1.643, 17.011], [4.647, 1.32, 15.555], [1.508, 2.252, 23.109], [6.767, 8.8, 23.485], [3.462, 7.63, 19.204], [7.567, 2.082, 18.465], [3.263, 6.36, 23.532], [5.061, 3.444, 17.599], [4.967, 1.099, 18.752], [4.418, 2.992, 19.347], [8.658, 0.494, 19.124], [3.444, 7.242, 16.987], [10.26, 1.106, 23.533], [3.262, 4.917, 22.007], [8.513, 6.031, 21.721], [4.672, 9.748, 15.425], [1.29, 1.487, 19.67], [8.511, 0.783, 21.719], [1.12, 0.14, 16.222], [6.37, 7.788, 19.542], [3.266, 8.803, 23.483], [10.265, 6.358, 23.536], [8.523, 9.12, 18.574], [8.486, 7.416, 19.53], [5.019, 8.751, 21.527], [5.012, 0.779, 21.723], [4.47, 9.194, 17.404], [8.515, 7.504, 23.109], [6.761, 4.916, 22.01], [9.928, 5.021, 19.9], [9.976, 2.219, 19.449], [3.261, -0.333, 22.006], [6.751, 3.549, 23.486], [1.518, 8.752, 21.522], [3.675, 4.858, 19.907], [5.008, 2.254, 23.111], [6.823, -0.132, 19.965], [-0.014, -0.233, 19.972], [5.012, 9.586, 19.292], [8.502, 3.503, 21.528], [6.765, 6.356, 23.537], [1.508, 3.501, 21.526], [5.065, 6.283, 19.442], [10.253, 3.548, 23.482], [3.257, 3.552, 23.483], [4.099, 7.797, 15.238], [1.908, 7.706, 14.249], [2.282, 5.816, 16.23], [5.716, 9.385, 13.682], [2.629, -0.493, 15.118], [6.618, -0.257, 16.357], [3.127, 3.46, 15.784], [0.328, 5.876, 17.747], [4.165, 3.875, 13.686], [10.226, 9.724, 14.954], [8.729, 3.415, 13.898], [2.831, 4.568, 11.883], [5.068, 6.172, 17.504], [7.033, 5.307, 16.293], [8.411, 8.926, 16.412], [9.24, 2.483, 15.995], [9.448, 0.472, 17.12], [5.97, 2.48, 13.658]]}, "run_times": ["melt and quench of 2 cells with the learned potential PET-MAD, 64 runs (161 atoms): 1,931 to 5,747 s each on 4 vCPUs (AMD EPYC, Intel Xeon).", "r²SCAN relaxation in VASP, 128 runs (161 atoms): 1,063 to 5,224 s each on 16 vCPUs (AMD EPYC, Intel Xeon).", "HSE06 single point in VASP, 4 runs (161 atoms): 1,303 to 2,457 s each on 16 vCPUs (AMD EPYC, Intel Xeon)."]}